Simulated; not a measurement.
{"formula": "CdSb2Se4", "space_group": "C2/m", "property": "spin–orbit splittings at the band edges", "method": {"name": "r²SCAN with spin–orbit coupling", "program": "dft", "known_error": "In our tests on 11 semiconductors with no atom heavier than tellurium, r²SCAN's split-off energies were typically 5% under the measured ones (in Carrier and Wei, arXiv:cond-mat/0403409), while its gaps are usually too narrow, and its spin splittings have had only one test against measurement (Sakano et al., arXiv:1205.3005)."}, "notes": ["The bands, and so the gap, were made self-consistent with spin–orbit coupling, with no atom moved.", "The crystal has an inversion, which with time reversal keeps every level twofold, so no band's spins are split.", "Coordinates of k are in the reciprocal axes of the conventional cell.", "The remaining notes are on the crystal's structure and ground state.", "Without spin–orbit coupling, a narrow gap in r²SCAN+rVV10 of a compound of Sb, Te, Hg or Tl can be too wide as well as too narrow."], "structure": {"cell": {"a": 13.503, "b": 4.023, "c": 7.439, "beta": 100.31}, "sites": [["Cd", "2a", 0, 0, 0], ["Sb", "4i", 0.2663, 0, 0.7567], ["Se", "4i", 0.1203, 0, 0.3531], ["Se", "4i", 0.374, 0, 0.093]], "relaxed_in": "r²SCAN+rVV10", "starting_structure": "a calculated one from the Alexandria database"}, "values": {"r²SCAN_gap_without_the_coupling_eV": 0.73, "r²SCAN_gap_with_the_coupling_eV": 0.7, "valence_top_at": "near k = (0.02, 0.15, −0.5)", "conduction_bottom_at": "near k = (0.33, 0, −0.38)", "valence_spin_splitting_meV": 0, "valence_spin_splitting_coefficient_α_eV_Å": 0, "conduction_spin_splitting_meV": 0, "conduction_spin_splitting_coefficient_α_eV_Å": 0}, "ground_state": {"method": "r²SCAN+rVV10", "program": "dft", "energy_above_hull_meV_per_atom": 25, "magnetic_order": "none"}, "notes_on_the_results": {"notes": ["Without the coupling, neither edge is a threefold level that lies clear of the other bands, so no split-off energy is given."]}, "run_times": {"this_property": ["r²SCAN single point, 2 runs (7 atoms): 10 s (60 k-points) and 14 s (200 k-points) on 4 vCPUs (Intel Xeon).", "r²SCAN single point with band energies (7 atoms, 120 k-points, bands at 183 k-points): 7 s on 16 vCPUs (AMD EPYC).", "r²SCAN single point with band energies, 2 runs (7 atoms, 120 k-points): 15 s (bands at 27 k-points) and 27 s (bands at 26 k-points) on 4 vCPUs (Intel Xeon).", "r²SCAN+SOC single point with band energies (7 atoms, 80 k-points, with a search for the band edges over many further k-points): 22 s on 16 vCPUs (Intel Xeon).", "Together these used 12 vCPU-minutes."]}}